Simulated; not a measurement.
{"formula": "CaPtH6", "space_group": "R-3m", "property": "band gap", "method": {"name": "HSE06, without phonons or spin–orbit coupling, but for the values that name the coupling", "program": "dft", "known_error": "In our tests on nine compounds of Pd, Pt or Ir without moments, none an oxide, fluoride or chloride, HSE06 missed the measured gap by 0.3 eV on average, either way."}, "notes": ["HSE06's band edges were sought on its k-mesh, at points where the ground state's bands lie at or near their edges, and where its own levels pointed to a narrower gap. So a place that symmetry doesn't fix is usually taken from those bands, and is only rough.", "The change that spin–orbit coupling makes to the gap is from HSE06 made self-consistent with it.", "Coordinates of k are in the reciprocal axes of the conventional cell."], "caution": "The crystal's structure or ground state is in some doubt; see the notes after the results.", "structure": {"cell": {"a": 4.621, "c": 12.071}, "sites": [["Ca", "3a", 0, 0, 0], ["Pt", "3b", 0, 0, 0.5], ["H", "18h", 0.1652, 0.8348, 0.2424]], "relaxed_in": "r²SCAN", "starting_structure": "a calculated one, made by putting other elements into a structure from the Materials Project or the Crystallography Open Database and relaxing it with the learned potential PET-OMat"}, "values": {"band_gap_eV": 3.19, "gap_type": "indirect", "valence_top_at": "Γ", "conduction_bottom_at": "zone-boundary point k = (0, 0.5, 1)", "least_direct_gap_eV": 4.45, "least_direct_gap_at": "near k = (0, 0.2, 0.09)", "band_gap_with_spin_orbit_eV": 2.94, "least_direct_gap_with_spin_orbit_eV": 4.35}, "ground_state": {"method": "r²SCAN", "program": "dft", "energy_above_hull_meV_per_atom": 18, "band_gap_eV": 2.64, "band_gap_with_spin_orbit_eV": 2.4, "magnetic_order": "none"}, "notes_on_the_results": {"notes": ["The remaining notes are on the crystal's structure and ground state.", "The crystal lies 18 meV per atom above another structure of this formula, one from our own calculations in space group F-43m."]}, "run_times": {"this_property": ["HSE06 single point with band energies, 2 runs (8 atoms): 4 s (4×4×4 k-mesh, bands at 1 k-point) and 10 s (5×5×5 k-mesh, bands at 3 k-points) on 16 vCPUs.", "HSE06+SOC single point with band energies (8 atoms, 4×4×4 k-mesh, bands at 1 k-point): 11 s on 16 vCPUs (AMD EPYC).", "Together these used 6.7 vCPU-minutes."]}}